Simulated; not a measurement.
{"material": "CrB₂ on InGaP₂(110)", "family": "semiconductors under one contact", "design": {"semiconductor": "InGaP2", "face": "(110)", "contact": "CrB2"}, "method": "Our DFT code. The contact is strained by up to 7% to fit the semiconductor's face, in up to eight orientations. For each, the learned potential PET-MAD searches where the two crystals end and how their outer atoms lie. Cells are ranked by its interface energy plus its energy for straining 1 nm of the contact. The lowest four, of those within 0.4 J/m² of the lowest, are relaxed in r²SCAN with PAW at 480 eV. Each alternates semiconductor and contact, with no vacuum and two interfaces, which are searched separately. Unless the face is polar, its barrier is the mean of the two. The electrostatic potential in the semiconductor's middle places the bulk's HSE06 band edges against r²SCAN's Fermi level, and the result is the mean over the cells. A cell's k-mesh is shifted to leave out the zone's centre and its other high-symmetry points, so that r²SCAN's narrow gap holds the Fermi level back less. VASP supplied the edges' small steps from the k-mesh to the true extrema, and the valence edge's rise by spin–orbit coupling.", "check_against_measurements": {"summary": "The calculated electron barriers were compared with 84 published values, for cleanly laid metals and a few silicides on 16 semiconductors, and their difference between two semiconductors under one contact was 0.42 eV off (root mean square), or 0.38 eV without two partly finished cases. Diamond, SiC, GaN and ZnO were then set aside, as their barriers had been 0.6 to 1.2 eV off in separate checks of changing the contact, and on the other eleven it was 0.30 eV off, against 0.58 eV for predicting none, with barriers that were 0.16 eV too low on average, and nearly 0.4 eV on ZnS, ZnTe and CdTe. The difference between two contacts on one III–V crystal was worse than predicting none, and so was that between two nitrides or other such compounds on Si or Ge. On Ge, counting a later comparison, six of the seven contacts that were calculated under 0.35 eV measure 0.49 to 0.60. The ordered alloys, InAs, GaSb, AlSb, AlP, BP, BAs, BeTe, CdSe, the polar faces of CdS, compound contacts on any of these but Si and Ge, hole barriers, interface energies and the effect of changing the face are unchecked.", "properties": {"electron barrier": {"bar": "missed, with an error in a change of 0.42 eV, against a bar of 0.40 and 1.50 for predicting no change, once two partly finished cases are counted", "least_change_taken_as_resolved": "0.45 eV"}}, "failed": {"a barrier's change between two contacts on one III–V crystal": "an error in a change of 0.22 eV, against a bar of 0.40 and 0.17 for predicting no change", "a barrier's change between two nitrides or other such compounds on Si or Ge": "an error in a change of 0.36 eV, against a bar of 0.40 and 0.26 for predicting no change"}}, "no_result": "3 of its 4 cells gave no result, as their electrons didn't reach self-consistency, their distances or energies were impossible, or their runs were lost.", "run_times": ["structure search with the learned potential PET-MAD, 8 runs (144 to 288 atoms): 663 to 1,590 s each on 16 vCPUs (AMD EPYC, Intel Xeon).", "r²SCAN relaxation in our DFT code, 2 runs (208 to 214 atoms): 7,235 to 8,189 s each on 16 vCPUs (AMD EPYC, Intel Xeon).", "r²SCAN single point in our DFT code, with no result: 10,237 s on 60 vCPUs (Intel Xeon).", "r²SCAN single point in our DFT code (208 atoms): 1,754 s on 60 vCPUs (AMD EPYC).", "a step, with no result, 2 runs: 3,023 to 10,423 s each on 60 vCPUs (AMD EPYC, Intel Xeon)."]}